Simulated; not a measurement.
{"formula": "NaCeO(AsO4)", "space_group": "C2/c", "property": "refractive index and optical absorption", "method": {"name": "r²SCAN by independent particles, moved to HSE06's gap, without excitons, local fields, phonons or spin–orbit coupling", "program": "dft", "known_error": "In our tests on 54 crystals with direct gaps over 1.2 eV, it missed the refractive index measured below the gap by 3% on average, while Abbe numbers were about a quarter too high, and absorption near the edge was often only half the measured."}, "notes": ["Local fields, which are strong in a molecule or a molecular ion, would lower the index most along its bonds, and can halve the birefringence. r²SCAN misplaces the f levels of Ce, so the transitions from or to them are unreliable.", "The onsets share the error of HSE06's gap. In our three tests on gaps that end in an empty f level, HSE06 without spin–orbit coupling lay 0 to 1.1 eV above the measured optical gap.", "The remaining notes are on the crystal's structure and ground state.", "The gap in r²SCAN is typically 20 to 30% too narrow, by our tests."], "caution": "Some of these results are doubtful; see the notes after them.", "structure": {"cell": {"a": 7.249, "b": 9.364, "c": 7.821, "beta": 112.69}, "sites": [["Na", "4e", 0, 0.3319, 0.25], ["Ce", "4a", 0, 0, 0], ["As", "4e", 0, 0.6716, 0.25], ["O", "4e", 0, 0.0839, 0.25], ["O", "8f", 0.1065, 0.2234, 0.6371], ["O", "8f", 0.1675, 0.4382, 0.9042]], "relaxed_in": "r²SCAN", "starting_structure": "a calculated one from the Alexandria database"}, "values": {"refractive_index_at_long_wavelengths": 1.8, "electronic_permittivity": 3.24, "refractive_index_at_589_nm": 1.84, "refractive_index_at_589_nm_by_polarisation": {"nearly perpendicular to the bc plane": 1.77, "along b": 1.79, "at 4° from c": 1.95}, "birefringence_at_long_wavelengths": 0.17, "birefringence_at_589_nm": 0.188, "abbe_number": 28, "onset_of_direct_absorption_at_1_per_μm_eV": 4.44, "onset_above_band_gap_eV": 0.39, "onset_of_direct_absorption_at_10_per_μm_eV": 4.79, "direct_absorption_at_589_nm_per_μm": 0, "efficiency_of_an_ideal_solar_cell_0.5_μm_thick_by_direct_absorption_percent": 0.0}, "ground_state": {"method": "r²SCAN", "program": "dft", "energy_above_hull_meV_per_atom": 38, "magnetic_order": "none"}, "notes_on_the_results": {"notes": ["Every transition is moved up by 1.71 eV, which makes the least direct gap 4.05 eV, as in HSE06. That is also its band gap.", "The transition across r²SCAN's least direct gap, at Γ, is forbidden or nearly so: its Kane energy 2|p|²/m is under 0.01 eV. No transition at that point up to 3.0 eV higher has a mean Kane energy of 1 eV.", "Direct absorption that is under 1 per μm, but can still matter in a thick piece, begins at the least direct gap of 4.05 eV.", "Some polarisation reaches 1 per μm at 4.37 eV, and at 4.49 eV all of them do, a spread of 0.13 eV. The first polarisation lies along c and the last nearly perpendicular to the bc plane, 87° apart.", "Up to 11 eV, the mean ε₂, smoothed by 0.1 eV, has peaks of 2.5 at 5.1 eV, 2.6 at 5.7 eV, 2.2 at 6.8 eV and 3.0 at 9.9 eV.", "Spin–orbit coupling, which is left out, narrows the least direct gap by 0.11 eV, and may move the onsets by as much."]}, "run_times": {"this_property": ["HSE06 single point with band energies (16 atoms, 45 k-points, bands at 7 k-points): 2.4 min on 16 vCPUs (Intel Xeon).", "r²SCAN single point with independent-particle optics (16 atoms, 84 k-points, 142 bands, k·p interpolation between the k-points): 3.7 min on 4 vCPUs (Intel Xeon).", "r²SCAN single point with independent-particle optics (16 atoms, 84 k-points, 1 k-point for the optics, 48 empty bands): 19 s on 4 vCPUs (AMD EPYC).", "Together these used 55 vCPU-minutes."]}}